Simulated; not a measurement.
{"formula": "Sc5Rh2Ga5", "space_group": "Immm", "property": "orbital make-up of the electronic states", "method": {"name": "r²SCAN, with Löwdin's projections of the states", "program": "our DFT code", "known_error": "In our tests on 61 crystals, our DFT code and VASP agreed within 0.05 eV on a centre and 1 point on a share nine times in ten, but another choice of orbitals often changes a share by 10 to 60% of itself, and typically moves a centre by 0.1 eV, or by 0.3 for an early metal's d and 0.7 for a metal's p."}, "notes": ["Our DFT code projects the states on free atoms' orbitals, made orthogonal by Löwdin's method, and our own script averages over energy, so counts and shares are approximate.", "A shell's centre is the mean energy of the middle 80% of its filled states, over all its element's atoms, and its marks are the means around their 10% and 90% points. Its count includes its share of the bonds, so a formally empty shell has one too.", "Energies are from the Fermi level, and states are counted down to −12 eV, or −17 for Sc 3d, Ga 4s and Ga 4p. A shell may have gaps between its marks, so its centre is a mean and needn't be a level. Weight in a distant band can pull a mark far out, and the centre too.", "Densities of states are of both spins, and are converged to about 5%, except beside narrow peaks and in dips. Those at the Fermi level are averaged over about 0.1 eV, so beside a steep edge they take in its tail.", "The rest of the states lies in shells that aren't named, such as most elements' outer s, or in no orbital, as between the atoms. Most metals' empty p shells aren't projected on, so their neighbours' counts and shares take in part of that weight.", "The d shell of Sc is wide enough to take in part of the neighbours' states, so its weight in the filled states and at the Fermi level can be too high."], "structure": {"cell": {"a": 4.384, "b": 8.76, "c": 11.235}, "sites": [["Sc", "2a", 0, 0, 0], ["Sc", "8l", 0, 0.3123, 0.1483], ["Rh", "4j", 0.5, 0, 0.1538], ["Ga", "2c", 0.5, 0.5, 0], ["Ga", "4h", 0, 0.2888, 0.5], ["Ga", "4i", 0, 0, 0.2612]], "relaxed_in": "r²SCAN", "starting_structure": "a calculated one from the Alexandria database"}, "values": {"filled_shells": {"Sc 3d": {"electrons_per_atom": 1.8, "centre_eV": -1.74, "lower_mark_eV": -5.3, "upper_mark_eV": -0.2}, "Rh 4d": {"electrons_per_atom": 8.4, "centre_eV": -2.93, "lower_mark_eV": -4.3, "upper_mark_eV": -1.5}, "Ga 4s": {"electrons_per_atom": 1.2, "centre_eV": -6.82, "lower_mark_eV": -9.0, "upper_mark_eV": -2.7}, "Ga 4p": {"electrons_per_atom": 2.5, "centre_eV": -2.77, "lower_mark_eV": -6.3, "upper_mark_eV": -0.7}}, "states_at_the_fermi_level_per_eV_per_atom": 0.72, "mean_states_per_eV_per_atom_in_ranges_from_the_fermi_level": {"−1.5 to 0 eV": 0.58, "−0.3 to 0 eV": 0.61, "0 to 0.3 eV": 0.56, "0 to 1.5 eV": 0.6}, "shares_at_the_fermi_level_percent": {"Sc 3d": 57, "Ga 4p": 23, "Rh 4d": 13, "Ga 4s": 1, "the rest": 5}, "states_at_the_fermi_level_per_eV_per_atom_of_its_element": {"Sc 3d": 0.97, "Rh 4d": 0.58, "Ga 4s": 0.025, "Ga 4p": 0.4}}, "ground_state": {"method": "r²SCAN", "program": "our DFT code", "energy_above_hull_meV_per_atom": 35, "magnetic_order": "none"}, "notes_on_the_results": {"notes": ["Within 1.5 eV of the Fermi level the density of states, per eV and atom and averaged over about 0.1 eV, is highest (0.91) at the upper end of that range. Within 1.5 eV of the Fermi level it is lowest (0.39) at −0.50 eV."]}, "run_times": {"this_property": ["Our DFT code, r²SCAN single point with density of states (12 atoms, 9×9×9 k-mesh, 17×17×17 k-mesh for the density of states): 82 s on 16 vCPUs (AMD EPYC)."]}}